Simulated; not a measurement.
{"formula": "C5H9BrI5N5O", "space_group": "P-1", "property": "Bader charges", "method": {"name": "r²SCAN+rVV10, with Bader's analysis of the density", "program": "our DFT code", "known_error": "In our tests on over 100 crystals, our DFT code's and VASP's mean charges of an element differed by 0.01 e in the median, and by about 0.3 e at most, in perchlorates, where our DFT code's match a calculation with all the electrons."}, "notes": ["Sites are numbered by element in the order of the structure's list, and are given only where an element's atoms differ by 0.05 e or more.", "A Bader charge is not an oxidation state: in a salt it's usually smaller, and in an alloy it also counts how the atoms share the space.", "Our own script averages the atoms' charges, and gives any maximum of the density on a bond between two like atoms of a non-metal or metalloid to those atoms.", "The values leave out spin–orbit coupling.", "The remaining notes are on the crystal's structure and ground state.", "In a crystal of molecules, the gap in r²SCAN+rVV10 was typically 35 to 45% narrower than by G₀W₀ in our tests.", "With spin–orbit coupling a gap in r²SCAN+rVV10 is usually too narrow, so it needn't be nearer the real one than the gap without."], "caution": "The crystal's structure or ground state is in some doubt; see the notes after the results.", "structure": {"cell": {"a": 8.288, "b": 10.392, "c": 10.614, "alpha": 102.81, "beta": 91.55, "gamma": 101.68}, "sites": [["C", "2i", 0.0291, 0.4343, 0.195], ["C", "2i", 0.0797, 0.3592, 0.3684], ["C", "2i", 0.1431, 0.2541, 0.2981], ["C", "2i", 0.1464, 0.2371, 0.1632], ["C", "2i", 0.1597, 0.2471, 0.5018], ["H", "2i", 0.0136, 0.4956, 0.8531], ["H", "2i", 0.0537, 0.4169, 0.573], ["H", "2i", 0.0803, 0.3236, 0.0189], ["H", "2i", 0.1816, 0.2166, 0.5905], ["H", "2i", 0.194, 0.1397, -0.0141], ["H", "2i", 0.2093, 0.8954, 0.2328], ["H", "2i", 0.2462, 0.0716, 0.1164], ["H", "2i", 0.2432, 0.1011, 0.3576], ["H", "2i", 0.4001, 0.9525, 0.2599], ["O", "2i", 0.2955, 0.9786, 0.2497], ["N", "2i", 0.0214, 0.4515, 0.3204], ["N", "2i", 0.0888, 0.3346, 0.1195], ["N", "2i", 0.0912, 0.3516, 0.495], ["N", "2i", 0.1924, 0.1868, 0.3846], ["N", "2i", 0.1967, 0.1407, 0.082], ["I", "2i", 0.2542, 0.9653, 0.6401], ["I", "2i", 0.3438, 0.8181, 0.8881], ["I", "2i", 0.3696, 0.7447, 0.4746], ["I", "2i", 0.42, 0.6781, 0.0718], ["I", "2i", 0.5002, 0.5318, 0.2976], ["Br", "2i", 0.0521, 0.2379, 0.8133]], "relaxed_in": "r²SCAN+rVV10", "starting_structure": "a measured one from the Crystallography Open Database"}, "values": {"mean_charges_e": {"C": 1.03, "H": 0.48, "O": -1.24, "N": -1.34, "I": -0.16, "Br": -0.72}, "charges_of_unlike_sites_e": {"C1": 1.21, "C2": 1.08, "C3": 0.51, "C4": 1.22, "C5": 1.15, "H1": 0.17, "H2": 0.56, "H3": 0.51, "H4": 0.23, "H5": 0.49, "H6": 0.61, "H7": 0.53, "H8": 0.58, "H9": 0.6, "N1": -1.32, "N2": -1.35, "N3": -1.36, "N4": -1.36, "N5": -1.31, "I1": -0.28, "I2": -0.17, "I3": -0.02, "I4": -0.07, "I5": -0.25}, "mean_basin_volumes_Å3": {"C": 7.4, "H": 3.2, "O": 18.4, "N": 15.2, "I": 46.3, "Br": 43.3}}, "ground_state": {"method": "r²SCAN+rVV10", "program": "our DFT code", "energy_above_hull_meV_per_atom": 99, "magnetic_order": "none"}, "notes_on_the_results": {"notes": ["The remaining notes are on the crystal's structure and ground state.", "The ground state's band edges weren't searched for again with spin–orbit coupling, so its gap with that may be too wide."]}, "run_times": {"this_property": ["Our DFT code, r²SCAN+rVV10 single point with Bader charges (52 atoms, 60 k-points): 94 s on 16 vCPUs (Intel Xeon)."]}}